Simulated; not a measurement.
{"formula": "CdGaSbS", "space_group": "R3m", "property": "self-trapping of a carrier as a small polaron", "of": {"carrier": "hole"}, "method": {"name": "r²SCAN+rVV10 supercell at one k-point, searched from several distortions in PBEsol, with the carrier's self-interaction avoided by taking its energy from an orbital of the distorted, neutral cell and its forces from a run with a twentieth of it", "program": "VASP 6.6.1, with our DFT code for the permittivities", "known_error": "In 34 cases in oxides and halides, of which only three were free holes, it agreed with measurement on whether a carrier traps itself."}, "notes": ["A starting distortion around a single atom was calculated for Sb, Ga and S, and for no other element.", "The values leave out spin–orbit coupling.", "The remaining notes are on the crystal's structure and ground state.", "Without spin–orbit coupling, a narrow gap in r²SCAN+rVV10 of a compound of Sb, Te, Hg or Tl can be too wide as well as too narrow.", "With spin–orbit coupling a gap in r²SCAN+rVV10 is usually too narrow, so it needn't be nearer the real one than the gap without."], "values": {"trapping_energy_eV": 0.0}, "structure": {"cell": {"a": 4.239, "c": 20.65}, "sites": [["Cd", "3a", 0, 0, 0], ["Ga", "3a", 0, 0, 0.489], ["Sb", "3a", 0, 0, 0.8655], ["S", "3a", 0, 0, 0.3762]], "relaxed_in": "r²SCAN+rVV10", "starting_structure": "a calculated one, made by putting other elements into a structure from the Materials Project or the Crystallography Open Database and relaxing it with the learned potential PET-OMat"}, "ground_state": {"method": "r²SCAN+rVV10", "program": "our DFT code", "energy_above_hull_meV_per_atom": 14, "magnetic_order": "none"}, "repeats": [{"of": "the study of self-trapping", "report": ["Self-trapping wasn't repeated, since no localised state was found."]}], "notes_on_the_results": {"notes": ["The supercell has 48 atoms, and its images lie 11.2 Å apart. In that cell, at one mean-value k-point, away from Γ, VASP relaxed three starting distortions with PBEsol, in which none bound the hole, and then the likeliest of them with r²SCAN+rVV10. In r²SCAN+rVV10, at that k-point, the undistorted cell's highest filled orbital is 57% on Sb, 30% on Ga and 11% on S, counting only what lies within spheres about the atoms.", "No self-trapped hole was found. From the likeliest starting structure it spread too far to count as localised in both functionals, even when the forces that it exerts on the atoms were artificially increased. So the trapping energy is given as 0. A large polaron, wider than the cell, isn't ruled out."]}, "run_times": {"this_property": ["Our DFT code, r²SCAN single point, 2 runs (4 atoms): 6 s (108 k-points) and 8 s (392 k-points) on 4 vCPUs (AMD EPYC).", "Our DFT code, r²SCAN single point with band energies, 3 runs (4 atoms, 242 k-points): from 6 s (bands at 12 k-points) to 13 s (bands at 150 k-points) on 4 vCPUs (AMD EPYC), summing to 27 s.", "Our DFT code, r²SCAN DFPT Γ-point phonons, permittivity and Born charges with their ground state (4 atoms, 392 k-points, further k-points of its own for the field's response): 1.7 min on 4 vCPUs (AMD EPYC)."]}}